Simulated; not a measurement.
{"formula": "MoRh2Zn2", "space_group": "Cmmm", "property": "optical response and colour of a metal", "method": {"name": "r²SCAN", "program": "dft", "known_error": "In our tests on 21 metals, its reflectance near 633 nm missed the measured one by 4 percentage points in the median, but by 19 to 28 in copper, TiN and AuAl₂, and in an earlier test by 38 in VN."}, "notes": ["The spectrum is that of independent particles, without local fields or spin–orbit coupling. The free electrons' damping isn't calculated, but taken as 0.1 eV. The transitions between bands are smeared by 0.1 eV, and their lifetimes, which would smooth peaks and dips, are left out.", "A reflectance is a flat surface's at normal incidence, and the colour is that of its mirror reflection in daylight. They and ε are means over polarisations. The film is free-standing and has that mean ε, and the sunlight is AM1.5G. The sphere is far smaller than the wavelength, and a value for a range is a mean over photon energy.", "The lowest plasmon is taken as the first energy at which ε₁ rises through zero with an ε₂ under 2, or under 5 if that zero is sharp. The strongest peak of energy loss can lie far higher. Over 8 eV ε₁ often grazes zero, so the plasmon can be many eV wide, and another zero could have counted. Its energy hasn't been tested against measurement."], "values": {"unscreened_plasma_energy_of_free_electrons_eV": 5.6, "least_unscreened_plasma_energy_over_polarisations_eV": 5.14, "polarisation_of_plasmon_and_onset": "along c", "lowest_plasmon_eV": 11.02, "interband_onset_eV": null, "reflectance_percent": {"450 nm": 63, "550 nm": 69, "633 nm": 65, "650 nm": 64}, "permittivity_at_633_nm": {"ε1": -1.2, "ε2": 39}, "interband_ε2": {"0.5 eV": 57, "0.75 eV": 43, "1 eV": 45, "1.25 eV": 41, "1.5 eV": 45, "2 eV": 39, "3 eV": 19, "5 eV": 7.9}, "plasmonic_quality_−ε1/ε2_at_633_nm": 0.03, "colour_CIELAB": {"L*": 86, "a*": -3, "b*": 4, "C*": 5}, "sunlight_absorbed_by_an_opaque_piece_percent": 34, "daylight_through_a_10_nm_film_percent": 11, "width_of_hyperbolic_range_eV": 0.0, "absorption_of_a_small_sphere_in_water_um2_per_um3": {"400 to 700 nm": 9.9, "700 to 1350 nm": 3.4}, "mean_interband_ε2_from_800_to_2500_nm": 44}, "structure": {"cell": {"a": 2.786, "b": 18.661, "c": 2.801}, "sites": [["Mo", "2a", 0, 0, 0], ["Rh", "4j", 0, 0.4022, 0.5], ["Zn", "4i", 0, 0.1895, 0]], "relaxed_in": "r²SCAN", "starting_structure": "a calculated one from the Alexandria database"}, "ground_state": {"method": "r²SCAN", "program": "dft", "energy_above_hull_meV_per_atom": 113, "magnetic_order": "none"}, "notes_on_the_results": {"notes": ["The free electrons' plasma energy is 5.60 eV (5.7 along a, 5.1 along b and 6.0 along c). The plasmon is given for light polarised along c, where the crystal conducts best. That polarisation's ε₁ first rises through zero at 1.27 eV, but with an ε₂ of 32 that is too damped to count as a plasmon. The lowest zero that is sharp, or has little loss, is the plasmon at 11.02 eV.", "For light polarised along c, the ε₂ of the transitions between bands is already over 1 at 0.3 eV, the lowest energy that is looked at, so no onset is given. A clear window, in which it stays under 1 just above the plasmon, is looked for only where the plasmon lies under 5 eV.", "At 633 nm, by axis, ε is 8.4 + 38i along a, −16 + 39i along b and 3.9 + 40i along c. Depending on the polarisation, it reflects 61% along a, 71% along b and 63% along c, a contrast of 10 points.", "The absorption of a small sphere of it in water has no strong, clear peak between 0.5 and 5 eV, but rises to 56 μm² per μm³ by 5 eV. The sphere's plasmon needs ε₁ near −3.5 and a small ε₂.", "From 1.43 eV to 2.14 eV, ε₁ is negative for one polarisation and positive for another, and that is the widest of several such stretches. But to count as hyperbolic it has to be larger in size than ε₂ in both, and no such range is 0.05 eV wide. Within that stretch it comes nearest at 1.57 eV, where ε is 9.9 + 36i along a, −19 + 65i along b and 4.6 + 34i along c."]}, "run_times": {"this_property": ["r²SCAN single point with independent-particle optics (5 atoms, 960 k-points, 480-point k-mesh for the optics, 76 bands, k·p interpolation between the k-points): 1.9 min on 4 vCPUs (Intel Xeon)."]}}